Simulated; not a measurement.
{"material": "amorphous Zr₅₅Hf₂₆Si₁₉ oxide", "family": "amorphous high-κ oxides", "design": {"base": "Zr", "second": "Hf", "second_percent": 26, "third": "Si", "third_percent": 19, "fourth": null, "fourth_percent": 0, "nitrogen": 0}, "nominal_atomic_percent": {"Hf": 8.67, "O": 66.67, "Si": 6.33, "Zr": 18.33}, "method": "One cell of this glass, which learned potentials quenched from the melt and DFT then relaxed. One cell's values scatter about the glass's. Springs kept the hot anions from pairing. So fast a quench leaves more disorder than a real glass has, and the composition may really crystallise or unmix. VASP then calculated the cells in r²SCAN+rVV10 at one k-point, without spin. A cell counts as relaxed if no force is over 0.15 eV/Å. A learned potential proposes how the ions follow a strain or a field, and directions in which it slides are pinned. That can leave one cell's modulus a fifth too high. The moduli are Voigt's averages, an upper bound. Neighbours are counted within 1.32 times the cation's usual distance to its three nearest anions, and their means are over the cations. The mean bond length averages each kind of bond's median. The formation energy is from the elements' crystals and molecules, whose runs had their own cutoff and k-meshes, with no correction. The electrons' responses are plain r²SCAN's. The spectrum is of independent electrons on a finer mesh, with the empty bands raised by HSE06's shift. Tauc's line is fitted where α is 30,000 to 200,000 per cm, and no gap is given where it ends well below the cells' lowest transitions. The index is at 633 nm, from ε∞ in a finite field, with that spectrum's dispersion.", "check_against_measurements": {"summary": "Against measurements on dense films and bulk glasses of oxides and oxynitrides, this method's mean error, and its root-mean-square error in a change, were: density 1% low and 5% (45 cases); Young's modulus 18% low and 21% (29 cases); index 1% high and 3% (34 cases); dielectric constant κ 3% low and 37% (76 cases); Tauc gap 13% low and 23% (31 cases, and 1 with no value). Over amorphous materials of all sorts, they were 1% high and 2% for 50 bond lengths, and 1% high and 13% for 53 coordination numbers. No formation energy or thermal conductivity was compared.", "properties": {"density": {"bar": "met", "least_change_taken_as_resolved": "12%"}, "Young's modulus": {"bar": "missed, with an error in a change of 21% (23% among films), against a bar of 11% and 64% for predicting no change", "least_change_taken_as_resolved": "26%"}, "refractive index": {"bar": "missed, with an error in a change of 4.1% among films, against a bar of 3.5% and 19% for predicting no change", "least_change_taken_as_resolved": "7%"}, "dielectric constant κ": {"bar": "missed, with an error in a change of 37% (45% among films), against a bar of 15% and 90% for predicting no change", "least_change_taken_as_resolved": "57%"}, "Tauc gap": {"bar": "missed, with an error in a change of 23%, against a bar of 9% and 39% for predicting no change", "least_change_taken_as_resolved": "26%"}, "mean bond length": {"bar": "missed, with an error in a change of 2.7% among films, against a bar of 2% and 22% for predicting no change", "least_change_taken_as_resolved": "4%"}, "mean coordination number": {"bar": "missed, with an error in a change of 13% (15% among films), against a bar of 10% and 69% for predicting no change", "least_change_taken_as_resolved": "17%"}}}, "known_limit": "In the comparison with measurements, five of nine films with much La or Zr had a calculated κ of 1.6 to 1.8 times the measured one, though two of LaLuO₃ had a third too little. So a rise in κ that comes from adding either may not be real.", "atoms_in_the_cell": {"Hf": 9, "O": 68, "Si": 6, "Zr": 19}, "density_g_per_cm3": 5.976, "youngs_modulus_gpa": 112.585, "mean_coordination": 6.0, "mean_bond_length_angstrom": 2.077, "formation_energy_ev_per_atom": -3.521, "bulk_modulus_gpa": 109.079, "shear_modulus_gpa": 42.39, "failures": [], "structure_from_the_learned_potential": {"cubic_cell_side_angstrom": 10.871, "positions_angstrom": {"Hf": [[9.883, 7.098, 1.099], [2.012, 8.412, 1.106], [1.886, 9.02, 6.028], [10.032, 10.482, 1.629], [2.825, 4.124, 7.96], [9.993, 1.482, 8.96], [9.11, 5.573, 9.092], [6.929, 5.369, 6.394], [0.574, 3.005, 2.88]], "O": [[2.388, 1.988, 2.364], [10.29, 8.569, 2.765], [10.428, 5.395, 10.748], [4.252, 8.546, 1.048], [0.204, 9.255, 7.005], [2.316, 4.459, 3.701], [2.609, 8.878, 2.968], [10.293, 1.739, 6.94], [2.25, 7.777, 7.945], [5.203, 6.55, 6.261], [9.991, 4.138, 8.049], [7.987, 1.109, 9.093], [4.269, 5.456, 8.623], [1.289, 4.06, 1.212], [8.877, 6.401, 2.83], [9.285, 8.013, 4.986], [5.208, 8.377, 9.513], [6.583, 10.19, 10.856], [3.174, 10.24, 7.236], [10.832, 2.757, 10.234], [5.926, 2.836, 0.064], [7.796, 9.348, 8.769], [2.588, 9.186, 10.095], [6.318, 3.644, 7.145], [0.068, 0.989, 3.015], [5.599, 9.348, 6.531], [1.192, 10.324, 1.387], [8.815, 10.471, 6.094], [4.229, 6.561, 2.83], [6.408, 9.939, 3.064], [7.257, 4.27, 2.006], [8.581, 8.874, 1.17], [3.685, 3.607, 5.915], [9.974, 7.4, 8.416], [5.461, 0.14, 8.869], [6.673, 4.36, 4.581], [6.858, 1.245, 4.664], [1.197, 2.591, 4.911], [6.53, 7.567, 1.898], [7.249, 5.682, 8.391], [8.05, 3.914, 10.006], [4.402, 3.003, 8.675], [10.675, 4.779, 3.987], [4.188, 4.268, 1.423], [8.399, 6.797, 10.63], [4.715, 2.526, 3.534], [8.685, 10.732, 3.308], [1.715, 4.649, 9.489], [2.036, 2.273, 7.98], [9.387, 2.62, 4.655], [0.205, 8.301, 0.038], [9.543, 3.275, 2.071], [7.442, 7.512, 6.636], [4.754, 1.105, 6.435], [2.711, 6.631, 0.224], [4.139, 0.043, 1.965], [3.812, 9.93, 4.774], [1.473, 7.366, 5.095], [3.558, 1.086, 10.484], [8.877, 5.122, 5.726], [1.473, 4.644, 6.358], [0.936, 6.723, 2.141], [9.21, 0.973, 0.522], [6.275, 7.92, 4.372], [6.76, 1.477, 2.029], [10.869, 10.649, 9.234], [1.094, 10.523, 4.885], [5.822, 5.985, 10.718]], "Si": [[6.013, 7.895, 5.974], [2.28, 3.811, 5.166], [0.643, 4.165, 10.58], [4.445, 10.422, 6.197], [7.12, 0.51, 3.274], [7.015, 10.693, 9.292]], "Zr": [[4.458, 10.188, 10.734], [6.866, 8.041, 10.753], [5.783, 5.575, 1.767], [7.978, 2.659, 0.718], [4.691, 8.693, 2.995], [8.986, 8.748, 7.031], [2.153, 0.118, 3.064], [8.579, 4.341, 3.618], [8.065, 8.484, 3.255], [3.608, 1.222, 8.45], [5.581, 2.684, 5.296], [10.761, 6.919, 4.072], [0.712, 8.775, 8.975], [6.001, 4.192, 9.315], [3.647, 7.191, 9.362], [4.508, 2.142, 1.633], [10.105, 0.707, 5.135], [10.395, 3.746, 6.173], [2.684, 5.47, 2.001]]}}, "structure_relaxed_by_dft": {"cubic_cell_side_angstrom": 10.849, "positions_angstrom": {"Hf": [[9.864, 7.068, 1.088], [1.999, 8.403, 1.108], [1.908, 8.977, 6.018], [10.017, 10.451, 1.602], [2.824, 4.116, 7.942], [9.977, 1.522, 8.931], [9.098, 5.548, 9.063], [6.898, 5.369, 6.366], [0.577, 3.0, 2.871]], "O": [[2.389, 1.991, 2.35], [10.268, 8.564, 2.751], [10.412, 5.383, 10.723], [4.195, 8.522, 1.045], [0.216, 9.229, 6.98], [2.311, 4.447, 3.694], [2.581, 8.865, 2.971], [10.274, 1.719, 6.908], [2.253, 7.761, 7.904], [5.158, 6.559, 6.257], [9.98, 4.059, 8.066], [7.978, 1.105, 9.049], [4.266, 5.448, 8.598], [1.29, 4.065, 1.223], [8.854, 6.393, 2.819], [9.269, 7.993, 4.975], [5.196, 8.374, 9.497], [6.572, 10.188, 10.842], [3.167, 10.212, 7.236], [10.834, 2.737, 10.25], [5.907, 2.83, 0.063], [7.773, 9.307, 8.779], [2.578, 9.175, 10.056], [6.31, 3.635, 7.128], [0.069, 0.981, 3.001], [5.619, 9.352, 6.53], [1.197, 10.311, 1.368], [8.785, 10.438, 6.083], [4.217, 6.567, 2.829], [6.389, 9.927, 3.089], [7.248, 4.274, 1.998], [8.563, 8.846, 1.159], [3.681, 3.61, 5.916], [9.959, 7.366, 8.384], [5.443, 0.144, 8.847], [6.64, 4.373, 4.56], [6.879, 1.25, 4.679], [1.2, 2.577, 4.903], [6.5, 7.583, 1.879], [7.24, 5.661, 8.363], [8.038, 3.902, 9.986], [4.388, 2.99, 8.655], [10.651, 4.77, 3.985], [4.196, 4.27, 1.438], [8.388, 6.762, 10.593], [4.698, 2.49, 3.543], [8.672, 10.707, 3.288], [1.724, 4.647, 9.479], [2.005, 2.27, 7.965], [9.376, 2.613, 4.637], [0.188, 8.299, 0.033], [9.529, 3.272, 2.067], [7.422, 7.486, 6.626], [4.719, 1.115, 6.418], [2.697, 6.619, 0.226], [4.135, 0.031, 1.962], [3.813, 9.875, 4.784], [1.498, 7.33, 5.07], [3.549, 1.094, 10.48], [8.85, 5.099, 5.733], [1.46, 4.631, 6.349], [0.926, 6.716, 2.137], [9.183, 0.972, 0.508], [6.271, 7.892, 4.367], [6.751, 1.48, 2.037], [10.835, 10.648, 9.196], [1.099, 10.491, 4.88], [5.807, 5.988, 10.695]], "Si": [[5.997, 7.89, 5.969], [2.278, 3.804, 5.158], [0.652, 4.157, 10.569], [4.441, 10.404, 6.201], [7.114, 0.515, 3.28], [6.998, 10.677, 9.271]], "Zr": [[4.448, 10.168, 10.726], [6.877, 8.032, 10.697], [5.786, 5.589, 1.77], [7.957, 2.656, 0.722], [4.676, 8.685, 2.991], [8.975, 8.72, 7.01], [2.137, 0.119, 3.06], [8.564, 4.327, 3.613], [8.046, 8.471, 3.239], [3.575, 1.212, 8.445], [5.575, 2.673, 5.292], [10.749, 6.906, 4.064], [0.712, 8.778, 8.954], [5.986, 4.183, 9.288], [3.641, 7.18, 9.344], [4.491, 2.141, 1.624], [10.092, 0.689, 5.118], [10.375, 3.721, 6.164], [2.688, 5.468, 2.001]]}}, "run_times": ["melt and quench on the learned potential PET-MAD-S 1.6 (with VASP's single points, to correct its pressure), 6 runs (99 to 102 atoms): 3,391 to 7,772 s each on 4 vCPUs (AMD EPYC, Intel Xeon).", "r²SCAN+rVV10 relaxation in VASP, 6 runs (99 to 102 atoms): 295 to 782 s each on 16 vCPUs (AMD EPYC, Intel Xeon).", "r²SCAN response to a field in VASP, 4 runs (99 to 102 atoms): 1,091 to 1,651 s each on 16 vCPUs (AMD EPYC, Intel Xeon).", "r²SCAN+rVV10 force constants in VASP, 4 runs (99 to 102 atoms): 501 to 685 s each on 16 vCPUs (AMD EPYC, Intel Xeon).", "r²SCAN+rVV10 elastic constants in VASP, with no result: 1,414 s on 16 vCPUs (AMD EPYC).", "HSE06 levels in VASP, 4 runs (99 to 102 atoms): 163 to 254 s each on 16 vCPUs (AMD EPYC, Intel Xeon).", "r²SCAN optical spectrum in VASP, 4 runs (99 to 102 atoms): 441 to 817 s each on 16 vCPUs (AMD EPYC, Intel Xeon).", "r²SCAN+rVV10 elastic constants in VASP, 5 runs (99 to 102 atoms): 765 to 1,348 s each on 16 vCPUs (AMD EPYC, Intel Xeon)."]}